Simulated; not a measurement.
{"formula": "Cr4GeAsN2", "space_group": "P-6m2", "property": "magnetic ground state among collinear orders", "method": {"name": "r²SCAN", "program": "dft", "known_error": "On metals of V to Ni other than oxides and halides in our tests, it told rightly whether a magnet has a net moment or is an antiferromagnet in 82 of 96, made strong magnets' net moments 14% too large on average, and gave moments to 13 of 22 that have no magnetic order. Its competing phases and elements may have used any of our builds. Put on one zero, their energies agreed within 0.13 meV per atom in nine of ten, but about one magnetic run in fifty ended in another state."}, "notes": ["The moments are spins alone, and a site's is that within a sphere whose radius is about 0.4 of its atom's shortest bond.", "A label such as Cr1 counts that element's sites, in the structure's order.", "Plain r²SCAN's moments in the antiferromagnetic metals that we tested were about right where the measured ones are large, but 1 to 2 μB too high where those are about 2 μB or less. Plain r²SCAN also gives moments, small or large, to many metals that have no magnetic order."], "caution": "Some of these results are doubtful; see the notes after them.", "values": {"magnetic_order": "antiferromagnetic", "kind_of_order_is_decided_in_this_method": true, "net_moment_μB_per_formula_unit": 0.0, "site_moments_μB": {"Cr1": [2.47, -2.47], "Cr2": [1.88, -1.88], "As": [0.13, -0.13]}, "list_of_orders": [{"order": "spins opposed in all of the Cr1–Cr2 pairs at 2.81 Å, all of the Cr1–Cr1 pairs at 3.64 Å, all of the Cr2–Cr2 pairs at 3.94 Å and all of the Cr1–Cr2 pairs at 4.13 Å", "energy_meV_per_magnetic_atom": -145}, {"order": "the ground state's order (spins opposed in all of the Cr1–Cr2 pairs at 2.81 Å, none of the Cr1–Cr1 pairs at 3.64 Å, all of the Cr2–Cr2 pairs at 3.94 Å and all of the Cr1–Cr2 pairs at 4.13 Å)", "energy_meV_per_magnetic_atom": -143}, {"order": "spins opposed in 2/3 of the Cr1–Cr2 pairs at 2.81 Å, none of the Cr1–Cr1 pairs at 3.64 Å, none of the Cr2–Cr2 pairs at 3.94 Å and none of the Cr1–Cr2 pairs at 4.13 Å", "energy_meV_per_magnetic_atom": -140}, {"order": "parallel spins", "energy_meV_per_magnetic_atom": 0}]}, "structure": {"cell": {"a": 3.078, "c": 11.645}, "sites": [["Cr", "2g", 0, 0, 0.3477], ["Cr", "2h", "1/3", "2/3", 0.1715], ["Ge", "1a", 0, 0, 0], ["As", "1d", "1/3", "2/3", 0.5], ["N", "2i", "2/3", "1/3", 0.2512]], "relaxed_in": "r²SCAN", "starting_structure": "a calculated one from the Open Quantum Materials Database"}, "ground_state": {"method": "r²SCAN", "program": "dft", "energy_above_hull_meV_per_atom": 140}, "notes_on_the_results": {"notes": ["By their coarse meshes of k-points, the list's energies can be several meV off.", "Spins are opposed in all of the Cr1–Cr2 pairs at 2.72 Å and in none of the Cr1–Cr1 pairs at 3.08 Å. The pairs that N bridges at over 140° are Cr–N–Cr at 4.10 Å (175°), all opposed.", "This is the lowest state found from 19 collinear starts. The list's distances and energies, per Cr, are from rougher runs with fewer k-points, on the structure relaxed from parallel spins. With the two compared states relaxed and with the full k-points, this state lies 201 meV per Cr below parallel spins. The order that is lowest in the list was relaxed too, and ended clearly higher. The list leaves out further states, from −125 up."]}}